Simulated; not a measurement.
{"material": "Ba₀.₅Pb₀.₅HfO₃/LaScO₃ on LaScO₃(001)", "family": "junctions of perovskite oxides", "design": {"substrate": "LaScO3", "face": "001", "first": "Ba0.5Pb0.5HfO3", "second": "LaScO3"}, "junction": "Ba₀.₅Pb₀.₅HfO₃/LaScO₃ on LaScO₃(001)", "structure": "perovskite", "substrate": "LaScO₃", "face": "(001)", "method": {"program": "dft", "version": "0.2.0 for most permittivities and relaxations of superlattices", "settings": "PAW at 520 eV. Each layer is relaxed in r²SCAN as a strained bulk crystal. Its band edges are those of a dielectric-dependent hybrid, which is PBE0 with its share of exact exchange set once to the inverse of the layer's electronic permittivity in r²SCAN. r²SCAN adds the shifts from a finer k-mesh and from spin–orbit coupling. The potentials at the atoms of an r²SCAN superlattice line up the two layers, whose middles are held while the interfaces relax, and the barriers are the mean of its two interfaces'."}, "check_against_measurements": {"summary": "The barrier for holes was compared with five measured junctions (Schafranek et al., 2011; Treske et al., 2015; Baniecki et al., 2017; Kim et al., 2019; Hoffmann et al., 2026), which are too few for a verdict. Two of the five are photoemission values that their authors think 0.3 and 0.4 eV too small, and two more junctions were left out since laboratories disagree. Its mean error was 0.58 eV in a value, more than the measured values' mean size of 0.34 eV, and 0.43 eV in a change between two junctions, which beats predicting no change (0.73 eV) only through one of the five. Two barriers calculated as 1.1 eV were measured as 0.16 and 0.30 eV, and one calculated as −0.54 eV as 0.15 eV. HSE06, which hadn't been chosen beforehand, did better on the same five, with 0.37 eV in a value and 0.16 eV in a change. The barrier for electrons did worse than predicting no change, with a mean error of 1.2 eV on six junctions, whose values were derived from valence offsets and gaps, or from tunnelling fits that their authors call underestimates (Kim et al., 2017 and 2019; Cho et al., 2021). Alloys and the gaps are unchecked.", "properties": {"barrier for holes": {"bar": "missed, with too few cases, an error in a change of 0.43 eV, against a bar of 0.35 and 0.73 for predicting no change, and an error in a value of 0.58 eV, against a bar of 0.17", "least_change_taken_as_resolved": "0.75 eV"}}, "failed": {"barrier for electrons": "an error in a change of 0.83 eV, against a bar of 0.13 and 0.27 for predicting no change"}}, "warnings": "An alloy is one small ordered cell, the interfaces are undoped, and the atoms don't vibrate. Whether a layer could be grown, or would relax its strain, separate or take another structure, is untested. Each bulk layer keeps a centre of inversion, so a ferroelectric is calculated unpolarised. The superlattice's free planes can polarise. In five junctions with a titanate, barring their moves in the plane changed the r²SCAN line-up by up to 0.05 eV. Relaxed in the DFT code's r²SCAN, eleven alloys' lattice constants lay from 0.1% below to 0.8% above the interpolated ones, so an alloy's strains can be out by that much. Two B cations in equal amounts are in rock-salt order, whose gap may be far from a random alloy's. The layers share an AO plane at one interface and a BO₂ plane at the other, and the barriers are the mean of the two. Those planes leave no charge even where the cations' valences differ, so any electron gas is left out.", "definitions": "The barrier for electrons is the second layer's conduction edge less the first's, and that for holes is the first's valence edge less the second's. Of the four methods, the last is the result, and the only one that the check against measurements speaks of. The substrate only sets the lattice in the plane. Strain is positive under tension, against a lattice that in an alloy is interpolated linearly between calculated ones.", "barriers_from_the_first_layer_into_the_second_eV": {"r²SCAN": {"electrons": 0.373, "holes": 0.187}, "HSE06": {"electrons": 0.866, "holes": 0.423}, "dielectric-dependent hybrid": {"electrons": 0.88, "holes": 0.498}, "that hybrid with spin–orbit coupling": {"electrons": 1.678, "holes": 0.492}}, "calculated_alignment": "straddling (type I)", "layers": [{"material": "Ba₀.₅Pb₀.₅HfO₃", "is_an_ordered_model_of_an_alloy": true, "strains_along_the_cell_vectors_in_the_plane_percent": [-2.18, -2.18], "principal_strains_in_the_plane_percent": [-2.18, -2.18], "strain_along_the_growth_percent": 2.02, "mean_bonds_A": {"Hf–O": 2.076}, "mean_B_O_B_angles_degrees": {"in the plane": 161.0, "across the plane": 174.2}, "electronic_permittivity_r2scan": 5.06, "share_of_exact_exchange": 0.197, "orbitals_of_the_edges_r2scan": {"valence": {"O 2p": 0.785, "Pb 6s": 0.209}, "conduction": {"O 2s": 0.112, "O 2p": 0.088, "Hf 5s": 0.006, "Hf 6s": 0.008, "Hf 5d": 0.034, "Ba 5s": 0.007, "Ba 6s": 0.052, "Pb 6p": 0.692}}, "gap_eV": {"r²SCAN": 3.877, "HSE06": 4.486, "dielectric-dependent hybrid": 4.793, "that hybrid with spin–orbit coupling": 3.998}, "structure_before_relaxing_A": {"symbols": ["O", "O", "O", "O", "O", "O", "O", "O", "O", "O", "O", "O", "Hf", "Hf", "Hf", "Hf", "Ba", "Pb", "Ba", "Pb"], "cell": [[5.733, 0.0, 0.0], [0.0, 5.733, 0.0], [0.0, 0.0, 8.398536]], "positions": [[1.289925, 1.576575, -0.209981], [4.156425, 1.289925, 0.209981], [1.576575, 4.443075, -0.209981], [4.443075, 4.156425, 0.209981], [0.286626, 0.0, 2.099634], [2.579874, 2.8665, 2.099634], [1.576575, 1.289925, 4.40925], [4.443075, 1.576575, 3.989287], [1.289925, 4.156425, 4.40925], [4.156425, 4.443075, 3.989287], [-0.286626, 0.0, 6.298902], [3.153126, 2.8665, 6.298902], [0.0, 0.0, 0.0], [2.8665, 2.8665, 0.0], [0.0, 0.0, 4.199268], [2.8665, 2.8665, 4.199268], [2.8665, 0.0, 2.099634], [0.0, 2.8665, 2.099634], [2.8665, 0.0, 6.298902], [0.0, 2.8665, 6.298902]]}, "structure_after_relaxing_A": {"symbols": ["O", "O", "O", "O", "O", "O", "O", "O", "O", "O", "O", "O", "Hf", "Hf", "Hf", "Hf", "Ba", "Pb", "Ba", "Pb"], "cell": [[5.733, 0.0, 0.0], [0.0, 5.733, 0.0], [0.0, -0.025067, 8.455231]], "positions": [[1.193393, 1.649592, 8.397622], [4.065678, 1.200917, 0.040289], [1.667322, 4.507016, 8.414942], [4.539607, 4.058341, 0.057609], [0.063918, -0.006267, 2.113808], [2.715894, 2.860233, 2.113808], [1.667322, 1.188383, 4.267904], [4.539607, 1.662126, 4.170006], [1.193393, 4.045807, 4.285225], [4.065678, 4.51955, 4.187327], [5.669082, -0.0188, 6.341423], [3.017106, 2.8477, 6.341423], [-0.0, 0.0, 0.0], [2.8665, 2.8665, -0.0], [-0.0, -0.012534, 4.227615], [2.8665, 2.853966, 4.227615], [2.879843, -0.006267, 2.113808], [0.105742, 2.860233, 2.113808], [2.853157, -0.0188, 6.341423], [-0.105742, 2.8477, 6.341423]]}}, {"material": "LaScO₃", "is_an_ordered_model_of_an_alloy": false, "strains_along_the_cell_vectors_in_the_plane_percent": [0.0, 0.0], "principal_strains_in_the_plane_percent": [0.0, 0.0], "strain_along_the_growth_percent": -0.12, "mean_bonds_A": {"Sc–O": 2.104}, "mean_B_O_B_angles_degrees": {"in the plane": 149.3, "across the plane": 147.5}, "electronic_permittivity_r2scan": 4.64, "share_of_exact_exchange": 0.216, "orbitals_of_the_edges_r2scan": {"valence": {"O 2p": 0.96, "La 5p": 0.011, "La 5d": 0.019, "La 4f": 0.006}, "conduction": {"O 2p": 0.022, "Sc 3d": 0.63, "La 5d": 0.099, "La 4f": 0.249}}, "gap_eV": {"r²SCAN": 4.437, "HSE06": 5.776, "dielectric-dependent hybrid": 6.172, "that hybrid with spin–orbit coupling": 6.168}, "structure_before_relaxing_A": {"symbols": ["O", "O", "O", "O", "O", "O", "O", "O", "O", "O", "O", "O", "Sc", "Sc", "Sc", "Sc", "La", "La", "La", "La"], "cell": [[5.733, 0.0, 0.0], [0.0, 5.733, 0.0], [0.0, 0.0, 8.107]], "positions": [[1.289925, 1.576575, -0.202692], [4.156425, 1.289925, 0.202692], [1.576575, 4.443075, -0.202692], [4.443075, 4.156425, 0.202692], [0.286626, 0.0, 2.02675], [2.579874, 2.8665, 2.02675], [1.289925, 1.576575, 4.256192], [4.156425, 1.289925, 3.850808], [1.576575, 4.443075, 4.256192], [4.443075, 4.156425, 3.850808], [-0.286626, 0.0, 6.08025], [3.153126, 2.8665, 6.08025], [0.0, 0.0, 0.0], [2.8665, 2.8665, 0.0], [0.0, 0.0, 4.0535], [2.8665, 2.8665, 4.0535], [2.8665, 0.0, 2.02675], [0.0, 2.8665, 2.02675], [2.8665, 0.0, 6.08025], [0.0, 2.8665, 6.08025]]}, "structure_after_relaxing_A": {"symbols": ["O", "O", "O", "O", "O", "O", "O", "O", "O", "O", "O", "O", "Sc", "Sc", "Sc", "Sc", "La", "La", "La", "La"], "cell": [[5.733, 0.0, 0.0], [0.0, 5.733, 0.0], [0.0, 0.0, 8.097501]], "positions": [[1.182107, 1.69116, 7.6738], [4.048607, 1.17534, 0.423701], [1.684393, 4.55766, 7.6738], [4.550893, 4.04184, 0.423701], [0.56364, 0.175148, 2.024375], [2.30286, 3.041648, 2.024375], [1.182107, 1.69116, 4.472452], [4.048607, 1.17534, 3.625049], [1.684393, 4.55766, 4.472452], [4.550893, 4.04184, 3.625049], [5.16936, -0.175148, 6.073126], [3.43014, 2.691352, 6.073126], [0.0, 0.0, -0.0], [2.8665, 2.8665, -0.0], [0.0, 0.0, 4.048751], [2.8665, 2.8665, 4.048751], [2.921745, -0.229547, 2.024375], [-0.055245, 2.636953, 2.024375], [2.811255, 0.229547, 6.073126], [0.055245, 3.096047, 6.073126]]}}], "superlattice": {"thicknesses_A": {"Ba₀.₅Pb₀.₅HfO₃": 23.3, "LaScO₃": 26.3}, "atoms_held": [1, 3, 6, 8, 11, 14, 17, 20, 23, 26, 29, 31, 34, 36, 39, 42, 45, 48, 51, 53, 56, 59, 63, 66, 70, 73, 76, 79, 82, 85, 89, 92, 95, 98, 102, 105, 108, 111, 115, 118], "structure_before_relaxing_A": {"symbols": ["O", "O", "O", "O", "O", "O", "O", "O", "O", "O", "O", "O", "O", "O", "O", "O", "O", "O", "O", "O", "O", "O", "O", "O", "O", "O", "O", "O", "O", "O", "O", "O", "O", "Hf", "Hf", "Hf", "Hf", "Hf", "Hf", "Hf", "Hf", "Hf", "Hf", "Hf", "Ba", "Ba", "Ba", "Pb", "Pb", "Pb", "Ba", "Ba", "Pb", "Pb", "Pb", "O", "O", "O", "O", "O", "O", "O", "O", "O", "O", "O", "O", "O", "O", "O", "O", "O", "O", "O", "O", "O", "O", "O", "O", "O", "O", "O", "O", "O", "O", "O", "O", "O", "O", "O", "O", "O", "O", "O", "Sc", "Sc", "Sc", "Sc", "Sc", "Sc", "Sc", "Sc", "Sc", "Sc", "Sc", "Sc", "Sc", "La", "La", "La", "La", "La", "La", "La", "La", "La", "La", "La", "La", "La"], "cell": [[5.733, 0.0, 0.0], [0.0, 5.733, 0.0], [0.0, -0.068934, 49.568763]], "positions": [[1.193393, 1.605725, 49.511155], [1.193393, 1.649592, 8.397622], [1.193393, 1.624525, 16.852853], [4.065678, 1.17585, 8.49552], [4.065678, 1.150783, 16.950751], [1.667322, 4.463149, 49.528475], [1.667322, 4.507016, 8.414942], [1.667322, 4.481949, 16.870173], [4.539607, 4.033274, 8.51284], [4.539607, 4.008207, 16.968071], [0.063918, 5.726733, 2.113808], [0.063918, 5.701666, 10.569039], [0.063918, 5.676599, 19.02427], [2.715894, 2.860233, 2.113808], [2.715894, 2.835166, 10.569039], [2.715894, 2.810099, 19.02427], [1.667322, 1.188383, 4.267904], [1.667322, 1.163316, 12.723135], [1.667322, 1.138249, 21.178366], [4.539607, 1.662126, 4.170006], [4.539607, 1.637059, 12.625237], [4.539607, 1.611992, 21.080468], [1.193393, 4.045807, 4.285225], [1.193393, 4.02074, 12.740456], [1.193393, 3.995673, 21.195687], [4.065678, 4.51955, 4.187327], [4.065678, 4.494483, 12.642558], [4.065678, 4.469416, 21.097789], [5.669082, 5.7142, 6.341423], [5.669082, 5.689133, 14.796654], [3.017106, 2.8477, 6.341423], [3.017106, 2.822633, 14.796654], [3.017106, 2.797566, 23.251885], [-0.0, 0.0, 0.0], [-0.0, 5.707933, 8.455231], [-0.0, 5.682866, 16.910462], [2.8665, 2.841433, 8.455231], [2.8665, 2.816366, 16.910462], [-0.0, 5.720466, 4.227615], [-0.0, 5.695399, 12.682846], [-0.0, 5.670332, 21.138077], [2.8665, 2.853966, 4.227615], [2.8665, 2.828899, 12.682846], [2.8665, 2.803832, 21.138077], [2.879843, 5.726733, 2.113808], [2.879843, 5.701666, 10.569039], [2.879843, 5.676599, 19.02427], [0.105742, 2.860233, 2.113808], [0.105742, 2.835166, 10.569039], [0.105742, 2.810099, 19.02427], [2.853157, 5.7142, 6.341423], [2.853157, 5.689133, 14.796654], [5.627258, 2.8477, 6.341423], [5.627258, 2.822633, 14.796654], [5.627258, 2.797566, 23.251885], [1.182107, 1.622226, 24.852559], [1.182107, 1.622226, 32.95006], [1.182107, 1.622226, 41.047561], [4.048607, 1.106406, 25.699961], [4.048607, 1.106406, 33.797462], [4.048607, 1.106406, 41.894963], [4.048607, 1.17534, 0.423701], [1.684393, 4.488726, 24.852559], [1.684393, 4.488726, 32.95006], [1.684393, 4.488726, 41.047561], [4.550893, 3.972906, 25.699961], [4.550893, 3.972906, 33.797462], [4.550893, 3.972906, 41.894963], [4.550893, 4.04184, 0.423701], [0.56364, 0.106214, 27.300635], [0.56364, 0.106214, 35.398136], [0.56364, 0.106214, 43.495637], [2.30286, 2.972714, 27.300635], [2.30286, 2.972714, 35.398136], [2.30286, 2.972714, 43.495637], [1.182107, 1.622226, 29.748712], [1.182107, 1.622226, 37.846213], [1.182107, 1.622226, 45.943714], [4.048607, 1.106406, 28.901309], [4.048607, 1.106406, 36.99881], [4.048607, 1.106406, 45.096311], [1.684393, 4.488726, 29.748712], [1.684393, 4.488726, 37.846213], [1.684393, 4.488726, 45.943714], [4.550893, 3.972906, 28.901309], [4.550893, 3.972906, 36.99881], [4.550893, 3.972906, 45.096311], [5.16936, 5.488918, 23.251885], [5.16936, 5.488918, 31.349386], [5.16936, 5.488918, 39.446887], [5.16936, 5.488918, 47.544388], [3.43014, 2.622418, 31.349386], [3.43014, 2.622418, 39.446887], [3.43014, 2.622418, 47.544388], [-0.0, 5.664066, 25.27626], [-0.0, 5.664066, 33.373761], [-0.0, 5.664066, 41.471262], [2.8665, 2.797566, 25.27626], [2.8665, 2.797566, 33.373761], [2.8665, 2.797566, 41.471262], [2.8665, 2.8665, -0.0], [-0.0, 5.664066, 29.325011], [-0.0, 5.664066, 37.422512], [-0.0, 5.664066, 45.520013], [2.8665, 2.797566, 29.325011], [2.8665, 2.797566, 37.422512], [2.8665, 2.797566, 45.520013], [2.921745, 5.434519, 27.300635], [2.921745, 5.434519, 35.398136], [2.921745, 5.434519, 43.495637], [5.677755, 2.568019, 27.300635], [5.677755, 2.568019, 35.398136], [5.677755, 2.568019, 43.495637], [2.811255, 0.160613, 23.251885], [2.811255, 0.160613, 31.349386], [2.811255, 0.160613, 39.446887], [2.811255, 0.160613, 47.544388], [0.055245, 3.027113, 31.349386], [0.055245, 3.027113, 39.446887], [0.055245, 3.027113, 47.544388]]}, "structure_after_relaxing_A": {"symbols": ["O", "O", "O", "O", "O", "O", "O", "O", "O", "O", "O", "O", "O", "O", "O", "O", "O", "O", "O", "O", "O", "O", "O", "O", "O", "O", "O", "O", "O", "O", "O", "O", "O", "Hf", "Hf", "Hf", "Hf", "Hf", "Hf", "Hf", "Hf", "Hf", "Hf", "Hf", "Ba", "Ba", "Ba", "Pb", "Pb", "Pb", "Ba", "Ba", "Pb", "Pb", "Pb", "O", "O", "O", "O", "O", "O", "O", "O", "O", "O", "O", "O", "O", "O", "O", "O", "O", "O", "O", "O", "O", "O", "O", "O", "O", "O", "O", "O", "O", "O", "O", "O", "O", "O", "O", "O", "O", "O", "O", "Sc", "Sc", "Sc", "Sc", "Sc", "Sc", "Sc", "Sc", "Sc", "Sc", "Sc", "Sc", "Sc", "La", "La", "La", "La", "La", "La", "La", "La", "La", "La", "La", "La", "La"], "cell": [[5.733, 0.0, 0.0], [0.0, 5.733, 0.0], [0.0, -0.068934, 49.568763]], "positions": [[1.246838, 1.549951, 49.177006], [1.193393, 1.649592, 8.397622], [1.2076, 1.609287, 16.866847], [4.065678, 1.17585, 8.49552], [4.076014, 1.162105, 16.98009], [1.664428, 4.469658, 49.168891], [1.667322, 4.507016, 8.414942], [1.663133, 4.480268, 16.841433], [4.539607, 4.033274, 8.51284], [4.535771, 4.012108, 16.951067], [0.181874, 5.599816, 2.115783], [0.063918, 5.701666, 10.569039], [0.082352, 5.532289, 19.030928], [2.578442, 2.912896, 2.123583], [2.715894, 2.835166, 10.569039], [2.669792, 2.864391, 19.031709], [1.653111, 1.180925, 4.297121], [1.667322, 1.163316, 12.723135], [1.703269, 1.113184, 21.33553], [4.48087, 1.603357, 4.118655], [4.539607, 1.637059, 12.625237], [4.539419, 1.634445, 20.831588], [1.186957, 4.047641, 4.380371], [1.193393, 4.02074, 12.740456], [1.228643, 4.05683, 21.292594], [4.094273, 4.477416, 4.14566], [4.065678, 4.494483, 12.642558], [3.986904, 4.560952, 21.218296], [5.643088, 5.731127, 6.347398], [5.669082, 5.689133, 14.796654], [3.04176, 2.843278, 6.343801], [3.017106, 2.822633, 14.796654], [3.1705, 2.572689, 23.200082], [-0.015458, 0.036088, 0.027992], [0.0, 5.707933, 8.455231], [0.000173, 5.690459, 16.908756], [2.8665, 2.841433, 8.455231], [2.860732, 2.825844, 16.915444], [0.003131, 5.730195, 4.249234], [0.0, 5.695399, 12.682846], [-0.01759, 5.696784, 21.151135], [2.840654, 2.849131, 4.205617], [2.8665, 2.828899, 12.682846], [2.889876, 2.82821, 21.156156], [2.887678, 5.730156, 2.114439], [2.879843, 5.701666, 10.569039], [2.872891, 5.709879, 19.04692], [0.066824, 3.010844, 2.167171], [0.105742, 2.835166, 10.569039], [0.097818, 2.92437, 18.986308], [2.854248, 5.70459, 6.334371], [2.853157, 5.689133, 14.796654], [5.608688, 2.838972, 6.360186], [5.627258, 2.822633, 14.796654], [5.70305, 2.730089, 23.361341], [1.14233, 1.659409, 25.077188], [1.182107, 1.622226, 32.95006], [1.185742, 1.623625, 41.045702], [4.02536, 1.064496, 25.60789], [4.048607, 1.106406, 33.797462], [4.05508, 1.111978, 41.8988], [4.049896, 1.14918, 0.122832], [1.82489, 4.594665, 24.931816], [1.684393, 4.488726, 32.95006], [1.685593, 4.489948, 41.046442], [4.585615, 3.946218, 25.607981], [4.550893, 3.972906, 33.797462], [4.55321, 3.978256, 41.898458], [4.641531, 4.001739, 0.18798], [0.535301, 0.057198, 27.301629], [0.56364, 0.106214, 35.398136], [0.570341, 0.11311, 43.489451], [2.337293, 2.987383, 27.303303], [2.30286, 2.972714, 35.398136], [2.307721, 2.976348, 43.488952], [1.186324, 1.616762, 29.726499], [1.182107, 1.622226, 37.846213], [1.183844, 1.627743, 45.939312], [4.055501, 1.103982, 28.884204], [4.048607, 1.106406, 36.99881], [4.050863, 1.099171, 45.11901], [1.687275, 4.481596, 29.756235], [1.684393, 4.488726, 37.846213], [1.702658, 4.503855, 45.919302], [4.561974, 3.961676, 28.899281], [4.550893, 3.972906, 36.99881], [4.568313, 3.971819, 45.108822], [5.380663, 5.87284, 23.197997], [5.168438, 5.486666, 31.349228], [5.16936, 5.488918, 39.446887], [5.249859, 5.508665, 47.545246], [3.434049, 2.616166, 31.349072], [3.43014, 2.622418, 39.446887], [3.392435, 2.666084, 47.521213], [0.052257, 5.618074, 25.277919], [0.0, 5.664066, 33.373761], [0.003131, 5.667622, 41.46681], [2.843858, 2.780095, 25.284875], [2.8665, 2.797566, 33.373761], [2.869468, 2.800526, 41.469281], [2.923331, 2.900575, 0.017543], [-0.004184, 5.651507, 29.324722], [0.0, 5.664066, 37.422512], [0.026417, 5.662024, 45.501989], [2.881361, 2.797969, 29.324892], [2.8665, 2.797566, 37.422512], [2.86318, 2.806735, 45.516817], [2.918894, 5.435367, 27.276737], [2.921745, 5.434519, 35.398136], [2.93061, 5.437948, 43.497446], [5.701115, 2.542749, 27.283855], [5.677755, 2.568019, 35.398136], [5.68367, 2.573021, 43.495147], [2.925314, 0.057795, 23.276901], [2.810745, 0.157175, 31.347075], [2.811255, 0.160613, 39.446887], [2.84275, 0.175355, 47.532193], [0.061576, 3.022406, 31.340051], [0.055245, 3.027113, 39.446887], [0.036948, 3.010186, 47.558015]]}}, "run_times": ["r²SCAN relaxation of a strained layer in the DFT code, 4 runs (20 atoms): 41 to 159 s each on 16 vCPUs (AMD EPYC, Intel Xeon).", "r²SCAN bands and permittivity of a strained layer in the DFT code, 2 runs (20 atoms): 61 to 241 s each on 16 vCPUs (AMD EPYC, Intel Xeon).", "r²SCAN, HSE06, dielectric-dependent hybrid and spin–orbit levels of a strained layer in the DFT code, 2 runs (20 atoms): 133 to 351 s each on 16 vCPUs (AMD EPYC, Intel Xeon).", "r²SCAN relaxation of the superlattice (120 atoms): 394 s on 16 vCPUs (Intel Xeon)."]}